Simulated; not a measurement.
{"formula": "(HBr)2(Se2Br2)", "space_group": "P1", "property": "refractive index and optical absorption", "method": {"name": "r²SCAN+rVV10 by independent particles, moved to HSE06's gap, without excitons, local fields, phonons or spin–orbit coupling", "program": "dft", "known_error": "In our tests on three crystals of molecules or rare-gas atoms the refractive index was 6 to 9% too high, partly because their relaxed cells are denser than the measured ones."}, "notes": ["Local fields, which are strong in a molecule or a molecular ion, would lower the index most along its bonds, and can halve the birefringence.", "The onsets rest on HSE06's gap, which is too narrow in such crystals, and leave out excitons, which lower a real edge and so take back much of that error, or reverse it. In our two tests, that gap lay 0.3 and 0.4 eV above the measured edge of absorption.", "Coordinates of k are in the reciprocal axes of the conventional cell."], "caution": "Some of these results are doubtful; see the notes after them.", "values": {"refractive_index_at_long_wavelengths": 2.23, "electronic_permittivity": 4.98, "refractive_index_at_589_nm": 2.77, "refractive_index_at_589_nm_by_polarisation": {"at 32° from c": 2.13, "at 49° from a": 2.63, "at 33° from b": 3.39}, "birefringence_at_long_wavelengths": 0.458, "birefringence_at_589_nm": 1.254, "abbe_number": null, "onset_of_direct_absorption_at_1_per_μm_eV": 2.21, "onset_above_band_gap_eV": 0.03, "onset_of_direct_absorption_at_10_per_μm_eV": 2.24, "direct_absorption_at_589_nm_per_μm": 0, "efficiency_of_an_ideal_solar_cell_0.5_μm_thick_by_direct_absorption_percent": 18.0}, "structure": {"cell": {"a": 3.943, "b": 6.884, "c": 8.857, "alpha": 89.83, "beta": 104.92, "gamma": 103.53}, "sites": [["H", "1a", 0, 0, 0], ["H", "1a", 0.45, 0.2505, 0.9012], ["Se", "1a", 0.3667, 0.7579, 0.3001], ["Se", "1a", 0.8952, 0.5024, 0.3245], ["Br", "1a", 0.0318, 0.9544, 0.8457], ["Br", "1a", 0.7261, 0.4372, 0.9473], ["Br", "1a", 0.9487, 0.4793, 0.5946], ["Br", "1a", 1.1277, 0.0635, 0.2797]], "relaxed_in": "r²SCAN+rVV10", "starting_structure": "a calculated one from the Alexandria database"}, "ground_state": {"method": "r²SCAN+rVV10", "program": "dft", "energy_above_hull_meV_per_atom": 28, "magnetic_order": "none"}, "notes_on_the_results": {"notes": ["Every transition is moved up by 0.65 eV, which makes the least direct gap 2.21 eV, as in HSE06. The band gap in HSE06 is 2.18 eV, and without phonons nothing is absorbed between the two.", "The transition across r²SCAN+rVV10's least direct gap, at a point near k = (−0.1, 0.21, 0.23), is allowed: its Kane energy 2|p|²/m is 1.63 eV, as a mean over polarisations.", "Some polarisation reaches 1 per μm at 2.21 eV, and at 2.72 eV all of them do, a spread of 0.50 eV. The first polarisation lies at 38° from a and the last perpendicular to the ab plane, 89° apart.", "Up to 9 eV, the mean ε₂, smoothed by 0.1 eV, has 6 peaks, of which the lowest in energy and the most prominent are 4.1 at 2.4 eV, 4.3 at 3.6 eV, 4.6 at 4.4 eV and 4.4 at 8.1 eV.", "The mean index doesn't rise from 656 nm to 486, where it is 2.53 and 2.34, so it has no Abbe number.", "Sunlight (AM1.5G) offers 11.0 mA/cm² above the band gap of 2.18 eV, of which a film 500 nm thick on a mirror, with no reflection at its front, absorbs 10.4. With only the radiative loss of a perfect absorber with that gap, a film's efficiency would be 18.0%.", "Spin–orbit coupling, which is left out, narrows the band gap by 0.08 eV, and may move the onsets by as much.", "The remaining notes are on the crystal's structure and ground state.", "The crystal's relaxation moved far from the starting structure.", "In our tests on crystals of molecules, so narrow a gap in r²SCAN+rVV10 was typically 25 to 40% narrower than HSE06's, which may itself be too narrow."]}, "run_times": {"this_property": ["HSE06 single point with band energies (8 atoms, 48 k-points, bands at 4 k-points): 23 s on 16 vCPUs (Intel Xeon).", "r²SCAN+rVV10 single point with independent-particle optics (8 atoms, 84 k-points, 72 bands, k·p interpolation between the k-points): 72 s on 4 vCPUs (Intel Xeon).", "r²SCAN+rVV10 single point with independent-particle optics (8 atoms, 84 k-points, 1 k-point for the optics, 16 empty bands): 53 s on 4 vCPUs (Intel Xeon).", "Together these used 14 vCPU-minutes."]}}